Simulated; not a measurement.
{"formula": "Y3ScCu4", "space_group": "P4/mmm", "property": "vacancy", "of": {"defect": "Sc vacancy", "ends_as": "Y on Sc's site beside a vacancy of Y", "charge": 0}, "method": {"name": "r²SCAN supercell, relaxed in a fixed cell", "program": "dft", "known_error": "In 25 pure metals the vacancy's energy was 0.3 eV from the measured one on average and up to 1.1 eV off; no alloy or metallic compound was checked, and of magnetic compounds only two oxides, whose O vacancies were 0.3 and 0.9 eV too high."}, "notes": ["It is in a supercell of 64 atoms that repeats every 9.6 Å.", "In the compound the chemical potential of Sc is at most its element's, and wherever it is lower, the vacancy costs less by as much."], "caution": "Some of these results are doubtful; see the notes after them.", "structure": {"cell": {"a": 3.405, "c": 13.653}, "sites": [["Y", "1a", 0, 0, 0], ["Y", "2g", 0, 0, 0.2574], ["Sc", "1b", 0, 0, 0.5], ["Cu", "2h", 0.5, 0.5, 0.1273], ["Cu", "2h", 0.5, 0.5, 0.3949]], "relaxed_in": "r²SCAN", "starting_structure": "a calculated one from the Alexandria database"}, "values": {"formation_energy_with_its_atom_put_in_its_element_eV": 1.75, "the_same_with_no_atom_moved_eV": 2.91, "element_as": "hcp Sc (space group P6_3/mmc, ferromagnetic in r²SCAN, unlike the real metal; the moments lower that metal by about 40 meV per Sc atom)", "change_of_net_moment_muB": 0.0}, "ground_state": {"method": "r²SCAN", "program": "dft", "energy_above_hull_meV_per_atom": 23, "magnetic_order": "none"}, "notes_on_the_results": {"notes": ["The energy with no atom moved is rough, since it adds the gain by relaxing as found on the relaxation's coarser k-points.", "Relaxing moves the nearest atoms: 8 Cu by between 0.04 Å inwards and 0.23 Å outwards; 2 Y by 0.03 to 2.92 Å inwards. One Y atom moves into the empty site and leaves its own, so the defect is an antisite beside a vacancy of Y. The distances that shorten by 0.4 Å or more, to under 3.6 Å, are 4 Cu–Y from 5.32 to 2.98 Å and 4 Sc–Y from 4.75 to 3.50 Å.", "The final run's finer k-points raised the vacancy's energy by 0.14 eV, which is included. One Cu lies 7.4 Å away, about as far as the supercell reaches, yet its bond to one Cu, which is 5.6 Å from the defect, goes from 3.41 to 3.58 Å. So the distortion may be that of the defect and its copies together, and a lone one's may differ. Those distances are from the nearer of the moved atom's old and new sites. A learned potential (PET-OMat) gave DFT its first guess, and found no other low minimum by pushing the atoms around this vacancy. The potential also relaxed nearby atoms of other elements into the empty site. Only its lowest result was a further starting structure for DFT, with one Y moved in from 3.3 Å away. That led to the lowest form. A form with the site still empty could persist behind a barrier, which wasn't calculated. Such a search can miss a still lower form. Also relaxed: the same site from its first guess, 0.84 eV higher (its largest move is Y's 0.39 Å)."]}, "run_times": {"this_property": ["The learned potential PET-OMat, relaxations of a supercell with a vacancy (63 atoms, 1 defect position): 32 s on 16 vCPUs (Intel Xeon).", "r²SCAN relaxation in a fixed cell, 2 runs (63 atoms, 18 k-points): 21 s (4 steps) and 40 s (6 steps) on 16 vCPUs (AMD EPYC).", "r²SCAN single point, 6 runs (63 atoms): from 18 s (18 k-points) to 61 s (108 k-points) on 16 vCPUs, summing to 3.2 min.", "r²SCAN single point, 2 runs (8 atoms): 11 s (144 k-points) and 23 s (864 k-points) on 4 vCPUs (Intel Xeon).", "r²SCAN relaxation in a fixed cell, 2 runs (18 k-points, 5 steps): 8.9 min (63 atoms) and 11 min (64 atoms) on 4 vCPUs (Intel Xeon).", "r²SCAN single point, 2 runs (63 atoms, 18 k-points, spin-polarised): 3.3 to 4.3 min each on 16 vCPUs (Intel Xeon).", "r²SCAN single point (63 atoms, 108 k-points): 25 min on 4 vCPUs (Intel Xeon).", "Together these used 6.4 vCPU-hours.", "Its runs, timed or not, include those on the perfect crystal, but not any shared ones behind its element's energy.", "Besides those, the learned potential PET-OMat, relaxations with an atom of another element moved into the empty site: 3 min on 16 vCPUs (Intel Xeon), for 64 vacancies at once."]}}